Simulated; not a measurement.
{"property": "XPS core-level shifts at a defect", "host": "β-Si₃N₄", "formula": "Si3N4", "space_group": "P6_3/m", "defect": "Sb on a site of N", "symbol": "Sb_N(0)", "charge": 0, "series": ["Core-level shifts of Sb in β-Si₃N₄", "Core-level shifts of the host's atoms around a guest on a site of N in β-Si₃N₄"], "method": "Every value is calculated by DFT, and not measured, in the plane-wave PAW program VASP 6.6.1. The cell has 168 sites, on a lattice from r²SCAN in our DFT code, with one mean-value k-point, a cutoff of 410 eV and the PAW files N, Sb_d_GW and Si_GW. The start is the lowest state of this charge in an earlier search of many sites, shapes and spins, in r²SCAN and HSE06. Its relaxation is in the meta-GGA r²SCAN, as a closed shell. That state's bonds, charges and core levels are used to choose at most three atoms, within 5.5 Å of the defect. On that structure, r²SCAN, the screened hybrid HSE06 and the GGA PBEsol give each one's binding energy as the difference of two total energies (ΔSCF), without and with a whole core hole. Its electron leaves the cell, the valence electrons relax, and the atoms and the other core electrons are held. The hole has no spin, and there is no spin–orbit coupling. Such an energy holds a constant of the PAW file, so only its shift is given, from a reference in the same supercell. Our own code aligns each cell with the perfect one by its far atoms' core levels, and takes out the potential of a charged defect's images, as Kumagai and Oba's point charges (Phys. Rev. B 89, 195205) in the crystal's calculated static permittivity. Bader charges are from critic2, with the smooth valence density summed in the whole density's basins, so they can differ from all-electron ones. The warm-ups start from neutral atoms' density, which in a charged cell draws a harmless warning from VASP's mixer (BRMIX).", "definitions": "A positive shift is to a higher binding energy. It's that between two peaks of one sample, with one Fermi level, in the limit of few defects. A defect that moves the Fermi level also moves all the peaks together, which isn't counted. A charged defect's own potential is counted, with no screening by free carriers or by a nearby defect of the other sign. The initial-state part is from the Kohn–Sham core level in the ground state, and the screening part is the rest, which is negative where the electrons screen the hole better than at the reference. The final state is the one that an SCF with a closed shell reached, and there are no satellites, widths or intensities. Few atoms lie beside a dilute defect, so a shift doesn't show that its peak could be seen. A small v is a vacancy.", "lab_check": "This method missed its lab check, whose mark was a mean miss of 25%. On 36 shifts of a host's atom with one or two known bonds changed, r²SCAN's mean miss was 0.63 eV, or 56% of the measured shifts' mean size (59% in HSE06 and 52% in PBEsol). Of the 34 that were measured at 0.3 eV or more, it gave 33 the right sign and 1 almost no shift, but it gave the smaller shift of Si–H in silicon the wrong sign. All are lines of O, C, Si, Ge or As, so no metal's line was checked, and none was measured at a lone defect in a bulk crystal. They are of the same bond at a surface, at an interface or in a film, where its strain, screening and charge differ. Our shift was too large in 13 of the 14 where our defect was charged (mostly O–H), and too small in 15 of the 22 where it was neutral. On 6 shifts between two forms of a guest, mostly in heavily doped or implanted samples, r²SCAN's mean miss was 2.55 eV (89%), with every sign right. Most of that miss is from two shifts in SiO₂ between forms of opposite charge, which it made about 2.5 times too large.", "known_error": "In our tests in r²SCAN, a cell about twice as large moved 35 shifts at 16 charged defects by a mean 0.02 eV (1.5% of their mean size) and at most 0.08, and 12 shifts at 6 neutral ones by a mean 0.04 eV (6%) and at most 0.15, at a deep defect in silicon. A cutoff of 600 eV with harder PAW files for the light elements moved 20 shifts by a mean 0.01 eV (0.7%). Like atoms' core levels in the perfect cells differ by up to 0.04 eV, and mostly by under 0.01, so a shift of under 0.1 eV means little. Searching 47 defects again, with three times the random moves, found a state that was over 0.1 eV lower at 5 of their 154 stable charges (3%), all in oxides.", "notes": ["In r²SCAN 0.06 electrons lie in Bader basins with no nucleus, in the vacancy or in bonds, and no atom's charge counts them.", "In our tests on a few gas molecules, the frozen core of this PAW file for Si made Si 2p shifts about 10% larger than all-electron ΔSCF's in PySCF with bonds to F or Cl, and about 20% with bonds to O."], "lines": [{"line": "Sb 3d", "atom": "Sb1", "which": "the defect's own Sb", "neighbours_in_r²SCAN": "4 Si at 2.34 to 2.91 Å and 4 N at 2.83 to 2.88 Å", "Bader_charge_in_r²SCAN_e": -0.43, "against": "the line of Sb_Si(+1) in the same crystal", "shift_eV": {"r²SCAN": -4.39, "HSE06": -4.47, "PBEsol": -4.11}, "agreement_between_methods": "The three methods agree on the sign. They span 0.36 eV, or 8% of their mean size.", "parts_in_r²SCAN_eV": {"initial_state": -4.05, "screening": -0.34}, "alignment_and_images_included_in_r²SCAN_eV": -0.36, "reference_sites_in_r²SCAN": [{"neighbours": "4 N at 1.93 to 1.94 Å", "Bader_charge_e": 2.55}]}, {"line": "Si 2p", "atom": "Si2", "which": "the Si whose bonds the defect changes most, or one of several such, which is on or near a site of its own, 1.9 Å from the nearest part of the defect", "neighbours_in_r²SCAN": "3 N at 1.73 to 1.76 Å and 1 Sb at 2.38 Å", "Bader_charge_in_r²SCAN_e": 2.39, "against": "the line of Si in the perfect crystal", "shift_eV": {"r²SCAN": -0.96, "HSE06": -0.92, "PBEsol": -0.88}, "agreement_between_methods": "The three methods agree on the sign. They span 0.08 eV, or 9% of their mean size.", "parts_in_r²SCAN_eV": {"initial_state": -0.45, "screening": -0.51}, "alignment_and_images_included_in_r²SCAN_eV": 0.14, "reference_sites_in_r²SCAN": [{"neighbours": "4 N at 1.73 to 1.74 Å", "Bader_charge_e": 3.08}]}, {"line": "N 1s", "atom": "N18", "which": "of the N at and around the defect, the one with the largest initial-state shift, which is on or near a site of its own, 4.8 Å from the nearest part of the defect", "neighbours_in_r²SCAN": "3 Si at 1.76 Å", "Bader_charge_in_r²SCAN_e": -2.31, "against": "the line of N on the same kind of site in the perfect crystal", "shift_eV": {"r²SCAN": 0.32, "HSE06": 0.34, "PBEsol": 0.33}, "shift_from_the_mean_line_of_all_its_sites_eV": {"r²SCAN": 0.42, "HSE06": 0.44, "PBEsol": 0.43}, "agreement_between_methods": "The three methods agree on the sign. They span 0.02 eV, or 6% of their mean size.", "parts_in_r²SCAN_eV": {"initial_state": 0.48, "screening": -0.16}, "alignment_and_images_included_in_r²SCAN_eV": 0.14, "reference_sites_in_r²SCAN": [{"is_this_atom's": true, "share": 0.75, "neighbours": "3 Si at 1.73 to 1.74 Å", "Bader_charge_e": -2.31, "shift_from_the_mean_eV": 0.1}, {"share": 0.25, "neighbours": "3 Si at 1.73 Å", "Bader_charge_e": -2.31, "shift_from_the_mean_eV": -0.3}]}], "structure_in_r²SCAN": {"shape": "One Sb lies between the sites, with 4 Si at 2.34 to 2.91 Å and 4 N at 2.83 to 2.88 Å. A 3-fold site of N is empty, 1.27 Å from the Sb. The empty site of N is of kind 1 of 2, which has 3 Si at 1.73 to 1.74 Å in the perfect crystal.", "largest_force_eV_per_Å": 0.03, "triplet_above_the_closed_shell_at_this_structure_and_k_point_eV": 3.53, "nearest_and_most_shifted_atoms": {"columns": "atom, x, y and z (Å from the defect's middle), Bader charge (e), and initial-state shift (eV; N 1s, Sb 3d and Si 2p) from its own site in the perfect crystal, or for one of the defect's own atoms from its reference", "rows": ["Sb1 -0.399 -0.496 0.001 -0.43 -4.05", "Si2 1.300 -0.046 -1.604 +2.39 -0.45", "Si3 1.302 -0.046 1.606 +2.40 -0.45", "Si4 -1.646 1.483 -0.002 +2.64 -0.14", "N5 -2.276 0.924 1.572 -2.30 -0.09", "N6 -2.276 0.927 -1.575 -2.30 -0.08", "N7 2.842 0.720 -1.478 -2.31 +0.17", "N8 2.843 0.720 1.481 -2.31 +0.17", "N9 1.680 -1.765 1.533 -2.31 -0.27", "N10 1.680 -1.764 -1.531 -2.31 -0.27", "Si11 1.559 -2.644 0.001 +3.06 +0.20", "N12 -1.038 3.059 -0.007 -2.33 +0.17", "N13 0.373 0.478 -2.992 -2.31 +0.07", "N14 0.375 0.475 2.995 -2.31 +0.07", "N15 -3.419 -1.224 0.002 -2.31 +0.21", "Si16 0.596 3.613 -0.002 +3.09 +0.17", "Si17 1.518 -2.679 -2.957 +3.09 -0.20", "N18 -3.727 2.903 -0.002 -2.31 +0.48"]}, "references": {"Sb_Si(+1)": "One Sb lies on a 4-fold site of Si, with 4 N at 1.93 to 1.94 Å."}, "primitive_cell_Å": ["0.0000 0.0000 -2.9061", "3.8027 -6.5865 0.0000", "-7.6055 0.0000 0.0000"], "supercell_matrix": [[0, 2, 1], [0, 1, -1], [-4, -1, 0]], "nearest_image_Å": 13.2}, "run_times": ["r²SCAN relaxation in VASP, with core levels and a triplet's single point, 2 runs (168 atoms): 686 to 1,497 s each on 16 vCPUs (AMD EPYC).", "r²SCAN relaxation of the perfect cell in VASP, with core levels and Bader charges (168 atoms): 447 s on 16 vCPUs (AMD EPYC).", "r²SCAN single point in VASP, and its Bader charges in critic2, 3 runs (168 atoms): 265 to 360 s each on 16 vCPUs (AMD EPYC).", "r²SCAN single points without a core hole and with each, in VASP, from a semilocal warm-up, 4 runs (168 atoms): 382 to 1,184 s each on 16 vCPUs (AMD EPYC).", "HSE06 single point without a core hole, in VASP, from a semilocal warm-up, 3 runs (168 atoms): 684 to 1,193 s each on 16 vCPUs (AMD EPYC, Intel Xeon).", "HSE06 single point with a core hole, in VASP, from a semilocal warm-up, 7 runs (168 atoms): 758 to 1,359 s each on 16 vCPUs (AMD EPYC, Intel Xeon).", "PBEsol single points without a core hole and with each, in VASP, from a semilocal warm-up, 4 runs (168 atoms): 148 to 309 s each on 16 vCPUs (AMD EPYC, Intel Xeon).", "PBEsol single point without a core hole, in VASP, from a semilocal warm-up (168 atoms): 168 s on 16 vCPUs (AMD EPYC)."]}